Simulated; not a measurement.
{"formula": "ZrIr3", "space_group": "Pm-3m", "property": "plasma frequency and Fermi velocity", "method": {"name": "r²SCAN", "program": "The DFT code and BoltzTraP2 26.3.1", "known_error": "In our tests on 28 metals, its plasma frequencies missed the measured ones by 13% in the median and were mostly too high, most of all in the magnets Fe and FeSn, at 1.7 and 2.6 times the measured."}, "notes": ["BoltzTraP2 interpolated the bands from 330 irreducible k-points. The sums over the Fermi surface are at 300 K, without spin–orbit coupling. The plasma frequency is Drude's, unscreened. All electrons are taken to have one mean free path λ, which isn't calculated. Correlations that make electrons heavier are left out."], "values": {"plasma_frequency_eV": 6.12, "rms_fermi_velocity_1e5_m_per_s": 5.96, "resistivity_times_mean_free_path_1e-16_ohm_m2": 8.32}, "structure": {"cell": {"a": 3.955}, "sites": [["Zr", "1a", 0, 0, 0], ["Ir", "3c", 0, 0.5, 0.5]], "relaxed_in": "r²SCAN", "starting_structure": "a measured one from the Crystallography Open Database"}, "ground_state": {"method": "r²SCAN", "program": "dft", "energy_above_hull_meV_per_atom": 0, "magnetic_order": "none"}, "run_times": {"this_property": ["r²SCAN single point with band energies, 5 runs (4 atoms, 686 k-points): from 3 s (bands at 60 k-points) to 8 s (bands at 320 k-points) on 4 vCPUs, summing to 27 s.", "BoltzTraP2, band interpolation and Boltzmann transport, 3 runs (4 atoms, 7 bands): from 12 s (60 irreducible k-points) to 17 s (330 irreducible k-points) on 4 vCPUs (Intel Xeon), summing to 45 s.", "Together these used 4.8 vCPU-minutes."]}}